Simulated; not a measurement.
{"formula": "ScAlTeO6", "space_group": "P-31c", "property": "point defect", "of": {"defect": "Mg on Al's site"}, "method": {"name": "DD-RSH-CAM supercell at one k-point, with the atoms held where r²SCAN left them after a search in PBEsol, and corrected for its size", "program": "VASP 6.6.1, with our DFT code for the band gap and the permittivities, and pydefect 0.10.1 for the correction", "known_error": "Four deep acceptors' levels were 0.4 to 1.2 eV deeper than measured."}, "notes": ["Charges from +1 to −1 were calculated, in a supercell of 72 atoms whose images lie 9.9 Å apart. There, at one mean-value k-point, away from Γ, VASP relaxed nine defect structures with PBEsol, and then, with r²SCAN, the best at each charge that the defect held. A relaxation stops, often at its first step in the second functional, once it is predicted to gain under 4 meV more in the first or 8 meV in the second, and that gain is counted. One that runs out of steps may have up to 50 meV left. The size correction (after Kumagai and Oba) uses a static permittivity of 13.3 to 13.4 by axis.", "VASP then ran DD-RSH-CAM on four of the defect's structures and on the perfect cell, with the atoms held. Those are the states that were stable in r²SCAN or might become so, and the hybrid hasn't tested any other charge. The valence-band top is the perfect cell's highest level, moved by r²SCAN's step from its k-point to the true top, and the gap of 7.2 eV is DD-RSH-CAM's by our DFT code. These values leave out spin–orbit coupling, which hardly changes the ground state's gap. DD-RSH-CAM's share of exact exchange falls from 100% at short range to 26% at long range, which is the inverse of the crystal's electronic permittivity, and is half way between at 0.3 Å.", "Only the nearest neighbours are listed, so longer bonds may be left out.", "In our tests on nine oxides of Zn, Cd or main-group metals, DD-RSH-CAM's gap was always wider than the measured one, by 0.7 eV on average. So this gap may be too wide, and levels may lie nearer one edge or both than is given.", "The remaining notes are on the crystal's structure and ground state.", "The gap in r²SCAN is typically 20 to 30% too narrow, by our tests."], "caution": "Some of these results are doubtful; see the notes after them.", "structure": {"cell": {"a": 4.957, "c": 9.149}, "sites": [["Sc", "2b", 0, 0, 0], ["Al", "2c", "1/3", "2/3", 0.25], ["Te", "2d", "2/3", "1/3", 0.25], ["O", "12i", 0.0026, 0.355, 0.1361]], "relaxed_in": "r²SCAN", "starting_structure": "a calculated one from the Alexandria database"}, "values": {"host_band_gap_eV": 7.15, "stable_charges": [0, -1], "further_charges_may_be_stable": true, "transition_levels": [{"charges": "0/-1", "above_valence_band_eV": 2.06, "below_conduction_band_eV": 5.09}]}, "ground_state": {"method": "r²SCAN", "program": "our DFT code", "energy_above_hull_meV_per_atom": 24, "magnetic_order": "none"}, "notes_on_the_results": {"notes": ["As the Fermi level rises through the gap, the defect's charge goes from 0 to −1. (0/−1) lies 2.06 eV above the valence-band top and 5.09 eV below the conduction-band bottom. No positive state was found to be stable in the gap (but no starting structure put a second hole into the first one's distortion).", "Counting from the valence-band top, the study from r²SCAN's energies, in HSE06's gap of 5.3 eV, has (0/−1) at 1.21 eV. That puts (0/−1) 4.09 eV below HSE06's conduction-band bottom. That study's energy at a charge of 0 isn't plain r²SCAN's, whose self-interaction tends to spread a carrier. The trapped hole's energy is taken from its orbital, as calculated in the same structure without that carrier.", "At a charge of −1, it has 6 O at 2.02 Å, where Al had 6 O at 1.90 Å. At a charge of 0, with one unpaired electron and 79% of the atoms' spin on one O, it has 6 O at 1.99 to 2.06 Å, where Al had 6 O at 1.90 Å.", "At a charge of 0, DD-RSH-CAM leaves a force of 1.7 eV/Å, net of any in the perfect cell, on an atom, so that state might gain up to some tenths of an eV by relaxing. With self-interaction taken out, the study in r²SCAN traps a hole 1.21 eV from the valence-band top, at a charge of 0. Methods can differ by half an eV or more on such a carrier, even on one structure."]}, "run_times": {"this_property": ["Our DFT code, r²SCAN DFPT permittivity and Born charges with their ground state (18 atoms, 75 k-points, further k-points of its own for the field's response): 13 s on 16 vCPUs (AMD EPYC).", "Our DFT code, RPA@r²SCAN dielectric matrix at one q-point with its ground state (18 atoms, 4 k-points, 812 empty bands, 150 eV screening cutoff): 11 s on 16 vCPUs (AMD EPYC).", "Our DFT code, DD-RSH-CAM single point (18 atoms, 32 k-points): 19 s on 16 vCPUs (Intel Xeon).", "Our DFT code, DD-RSH-CAM's screened stand-in single point with band energies (18 atoms, 32 k-points, bands at 3 k-points): 35 s on 16 vCPUs (AMD EPYC).", "Our DFT code, r²SCAN single point (18 atoms, 75 k-points): 7 s on 4 vCPUs (AMD EPYC).", "Our DFT code, HSE06 single point with band energies (18 atoms, 32 k-points, bands at 3 k-points): 35 s on 16 vCPUs (AMD EPYC).", "Our DFT code, r²SCAN single point with band energies (18 atoms, 144 k-points, bands at 4 k-points): 12 s on 4 vCPUs (AMD EPYC).", "Our DFT code, r²SCAN DFPT Γ-point phonons, permittivity and Born charges with their ground state (18 atoms, 75 k-points, further k-points of its own for the field's response): 35 s on 16 vCPUs (AMD EPYC).", "pydefect, finite-size charge corrections, 14 runs: 1 to 3 s each on 4 vCPUs (AMD EPYC), summing to 28 s.", "Its runs, timed or not, include those on the perfect crystal, and the semilocal search for the defect's structures."]}}